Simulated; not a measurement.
{"material": "amorphous Ga₀.₆Hf₀.₄O₁.₇ on Si", "family": "amorphous insulators on silicon, germanium and other cubic channels", "design": {"channel": "Si", "host": "Ga", "guest": "Hf", "share": 0.4, "nitrogen": 0}, "what": "one periodic stack of amorphous Ga₀.₆Hf₀.₄O₁.₇ and Si(001), with two interfaces", "formula": "Ga28Hf19O96Si88", "method": "A stack is periodic, with two abrupt interfaces on Si(001), and has no native oxide, interlayer, hydrogen or fixed charge. The insulator has just enough extra anions to take the electrons of the faces' cut bonds. The insulator was melted and quenched between the faces by the learned potential PET-MAD, with every mass set to 25 u, under restraints that keep the channel whole, its back bonds free of anions, the anions apart and the film unpolarised. Then r²SCAN relaxed it for up to about eight steps at one k-point, with the channel's inner planes held, and lined up the two sides by the potentials at their atoms. The insulator's edges are medians over 6 cells of the glass alone, which PET-MAD quenched and r²SCAN relaxed. They are from PBE0 with 1/ε∞ of exact exchange, in one snapshot of PET-MAD's zero-point and 300 K vibrations. The channel's edges are HSE06's at r²SCAN's lattice, with the valence edge raised as spin–orbit coupling raises r²SCAN's. The code is our DFT code, but for the channel's lattice and spin–orbit shift and the glass's ε∞, which are VASP's.", "check_against_measurements": {"summary": "This method failed its check, against internal photoemission from one group on 12 channels and photoemission from seven groups on silicon. Between channels, a change in the insulator's conduction edge over the channel's valence edge was 0.68 eV off (root mean square), where 0.5 was allowed and predicting no change gives 0.70. A change of insulator was 0.69 eV off for electrons, against 0.64, and 0.87 for holes, against 0.92. Without silica, both were about twice as far off as predicting no change. Against internal photoemission, the conduction edges of insulators other than silica lay 0.5 eV too low on silicon, on average, and 0.5 eV too high on germanium. Barriers for holes were 0.7 eV too high on average, and Al₂O₃'s and HfO₂'s on silicon 0.9 to 2.3 eV too high. Nine of the alloy channels weren't compared, SiGe among them. The channel's gap, which the barrier for electrons subtracts, is unchecked, as are the density, the permittivity and the bonds.", "properties": {}}, "caveats": ["The potential feels no long-range field, and it sets where the ions near the interface end up, and so the interface's dipole. Melting eight pairs again in r²SCAN moved their mean barriers by up to 0.7 eV, and the standard errors leave that out.", "A stack has a gap if r²SCAN gives it over 0.3 eV at its one k-point. The others are averaged in, and the mean is unsound if they are the majority.", "By our own rule, a cell is partly crystallised if its cations' strongest Bragg peak is over half a perfect crystal's. Glassy ones have 0.15 to 0.4 of it, and some lie between.", "The hybrid's gaps of these glasses can miss those of real films by about 2 eV either way. Silica's is 9.9 eV against a measured 8.9 (Afanas'ev and Stesmans, 2000)."], "this_stack": {"electron_barrier_ev": null, "hole_barrier_ev": null, "r2scan_gap_at_one_k_point_ev": 0.146}, "mean_of_all_stacks": {"electron_barrier_ev": null, "hole_barrier_ev": null, "percent_with_a_gap": 20.0}, "partly_crystallised": false, "strongest_bragg_peak_of_the_cations": 0.194, "mean_atom_of_the_channel_faces": {"bonds_to_insulator_anions": 2.062, "bonds_to_insulator_cations": 0.0, "bonds_along_the_face": 0.0, "share_with_under_four_bonds": 0.0}, "largest_force_left_ev_angstrom": 0.119, "quench_ps": 14.1, "structure_from_learned_potential": {"lattice_angstrom": [[10.88, 0.0, 0.0], [0.0, 10.88, 0.0], [0.0, 0.0, 33.521]], "sites_fractional": [["Si", 0.9739, 0.9879, 0.4057], ["Si", 0.2616, 0.2778, 0.408], ["Si", 0.0256, 0.5181, 0.4048], ["Si", 0.2225, 0.7358, 0.4081], ["Si", 0.5393, 0.0136, 0.4098], ["Si", 0.7403, 0.2248, 0.4039], ["Si", 0.4832, 0.4701, 0.4081], ["Si", 0.7895, 0.7606, 0.4079], ["Si", 0.1293, 0.3766, 0.3633], ["Si", 0.376, 0.1202, 0.3722], ["Si", 0.1228, 0.8791, 0.3667], ["Si", 0.3767, 0.6262, 0.3702], ["Si", 0.6265, 0.3705, 0.3662], ["Si", 0.8716, 0.1189, 0.361], ["Si", 0.6342, 0.867, 0.3679], ["Si", 0.8833, 0.6229, 0.3639], ["Si", 0.0002, 0.2501, 0.3244], ["Si", 0.2527, 0.0021, 0.3272], ["Si", 0.0032, 0.7532, 0.3241], ["Si", 0.2546, 0.5059, 0.3249], ["Si", 0.4971, 0.2456, 0.3266], ["Si", 0.7463, 0.9936, 0.3233], ["Si", 0.5003, 0.7487, 0.3272], ["Si", 0.7495, 0.4991, 0.3256], ["Si", 0.125, 0.125, 0.284], ["Si", 0.375, 0.375, 0.284], ["Si", 0.125, 0.625, 0.284], ["Si", 0.375, 0.875, 0.284], ["Si", 0.625, 0.125, 0.284], ["Si", 0.875, 0.375, 0.284], ["Si", 0.625, 0.625, 0.284], ["Si", 0.875, 0.875, 0.284], ["Si", 0.0, 0.0, 0.2434], ["Si", 0.25, 0.25, 0.2434], ["Si", 0.0, 0.5, 0.2434], ["Si", 0.25, 0.75, 0.2434], ["Si", 0.5, 0.0, 0.2434], ["Si", 0.75, 0.25, 0.2434], ["Si", 0.5, 0.5, 0.2434], ["Si", 0.75, 0.75, 0.2434], ["Si", 0.125, 0.375, 0.2028], ["Si", 0.375, 0.125, 0.2028], ["Si", 0.125, 0.875, 0.2028], ["Si", 0.375, 0.625, 0.2028], ["Si", 0.625, 0.375, 0.2028], ["Si", 0.875, 0.125, 0.2028], ["Si", 0.625, 0.875, 0.2028], ["Si", 0.875, 0.625, 0.2028], ["Si", 0.0, 0.25, 0.1623], ["Si", 0.25, 0.0, 0.1623], ["Si", 0.0, 0.75, 0.1623], ["Si", 0.25, 0.5, 0.1623], ["Si", 0.5, 0.25, 0.1623], ["Si", 0.75, 0.0, 0.1623], ["Si", 0.5, 0.75, 0.1623], ["Si", 0.75, 0.5, 0.1623], ["Si", 0.125, 0.125, 0.1217], ["Si", 0.375, 0.375, 0.1217], ["Si", 0.125, 0.625, 0.1217], ["Si", 0.375, 0.875, 0.1217], ["Si", 0.625, 0.125, 0.1217], ["Si", 0.875, 0.375, 0.1217], ["Si", 0.625, 0.625, 0.1217], ["Si", 0.875, 0.875, 0.1217], ["Si", 0.002, 0.0031, 0.08], ["Si", 0.2407, 0.2536, 0.0788], ["Si", 0.9958, 0.5017, 0.0796], ["Si", 0.249, 0.7511, 0.0802], ["Si", 0.4992, 0.0025, 0.0814], ["Si", 0.7475, 0.2491, 0.0812], ["Si", 0.5036, 0.4986, 0.0794], ["Si", 0.7464, 0.7488, 0.081], ["Si", 0.1115, 0.3788, 0.0346], ["Si", 0.3717, 0.1243, 0.0413], ["Si", 0.1245, 0.8767, 0.0384], ["Si", 0.3782, 0.6287, 0.0399], ["Si", 0.6218, 0.3625, 0.0382], ["Si", 0.8715, 0.1283, 0.04], ["Si", 0.6203, 0.8758, 0.0407], ["Si", 0.8577, 0.6145, 0.0397], ["Si", 0.9624, 0.2642, 0.993], ["Si", 0.2769, 0.983, 0.9983], ["Si", 0.9701, 0.7636, 0.0043], ["Si", 0.2703, 0.4882, 0.9999], ["Si", 0.4665, 0.2642, 0.9969], ["Si", 0.7665, 0.9796, 0.0023], ["Si", 0.4808, 0.7743, 0.9979], ["Si", 0.7379, 0.4748, 0.9895], ["Ga", 0.1035, 0.7149, 0.7358], ["O", 0.6683, 0.8375, 0.6082], ["O", 0.5423, 0.9834, 0.817], ["O", 0.2971, 0.3425, 0.9082], ["O", 0.4524, 0.7019, 0.4954], ["Hf", 0.612, 0.5977, 0.9208], ["O", 0.0871, 0.4138, 0.6618], ["O", 0.8078, 0.1603, 0.5813], ["O", 0.8097, 0.7717, 0.9052], ["O", 0.6584, 0.9864, 0.5343], ["O", 0.7092, 0.6557, 0.8038], ["Ga", 0.4476, 0.3285, 0.8166], ["Ga", 0.4536, 0.7864, 0.7169], ["O", 0.9779, 0.6346, 0.5213], ["O", 0.9495, 0.6535, 0.7376], ["O", 0.1721, 0.2627, 0.4462], ["O", 0.9835, 0.2378, 0.5198], ["O", 0.8529, 0.3643, 0.9731], ["Ga", 0.179, 0.4452, 0.7063], ["O", 0.2644, 0.2735, 0.62], ["Hf", 0.1788, 0.1212, 0.8252], ["O", 0.2807, 0.0802, 0.7742], ["O", 0.1041, 0.8855, 0.7412], ["O", 0.1309, 0.9249, 0.8245], ["O", 0.455, 0.5628, 0.8855], ["O", 0.4987, 0.4738, 0.5445], ["O", 0.1771, 0.7135, 0.8839], ["Ga", 0.4642, 0.8745, 0.8547], ["O", 0.8812, 0.8756, 0.419], ["O", 0.5505, 0.5051, 0.4493], ["Ga", 0.1671, 0.4149, 0.6111], ["Hf", 0.9952, 0.2427, 0.4634], ["O", 0.1765, 0.4892, 0.8495], ["O", 0.3906, 0.9107, 0.529], ["Hf", 0.5849, 0.5644, 0.5035], ["O", 0.415, 0.1373, 0.6786], ["O", 0.5823, 0.4414, 0.8201], ["O", 0.7307, 0.0241, 0.9569], ["O", 0.7711, 0.509, 0.5128], ["O", 0.4705, 0.1995, 0.9529], ["O", 0.241, 0.0545, 0.9556], ["Ga", 0.0043, 0.9345, 0.7849], ["O", 0.9082, 0.8967, 0.5714], ["O", 0.3032, 0.5278, 0.6153], ["O", 0.2009, 0.0054, 0.5931], ["Hf", 0.0181, 0.7559, 0.5679], ["Ga", 0.4687, 0.4938, 0.5969], ["O", 0.8685, 0.6466, 0.5896], ["Ga", 0.1991, 0.7711, 0.8326], ["O", 0.6645, 0.1329, 0.72], ["O", 0.2966, 0.8314, 0.6929], ["O", 0.1938, 0.784, 0.5425], ["Ga", 0.0252, 0.4112, 0.8573], ["O", 0.6092, 0.4269, 0.7253], ["Ga", 0.6491, 0.2789, 0.7459], ["O", 0.0283, 0.7128, 0.9632], ["O", 0.4643, 0.0091, 0.8892], ["Ga", 0.3905, 0.2898, 0.6574], ["O", 0.781, 0.2852, 0.7836], ["O", 0.3705, 0.7642, 0.8268], ["Hf", 0.519, 0.6175, 0.8143], ["O", 0.2461, 0.5512, 0.9565], ["Ga", 0.8211, 0.9371, 0.922], ["O", 0.347, 0.4053, 0.698], ["Hf", 0.2818, 0.5203, 0.9001], ["O", 0.1239, 0.6249, 0.4179], ["O", 0.8657, 0.847, 0.7941], ["Ga", 0.0867, 0.0607, 0.9296], ["O", 0.9208, 0.4556, 0.8107], ["O", 0.5085, 0.2288, 0.7762], ["O", 0.0186, 0.2063, 0.6199], ["O", 0.7696, 0.687, 0.4502], ["O", 0.5442, 0.7262, 0.9568], ["Ga", 0.1698, 0.1264, 0.6268], ["O", 0.7279, 0.5012, 0.882], ["Hf", 0.7675, 0.8024, 0.8462], ["Ga", 0.8785, 0.5866, 0.4778], ["O", 0.1813, 0.1052, 0.8853], ["O", 0.1652, 0.089, 0.6798], ["O", 0.5877, 0.613, 0.6093], ["Hf", 0.5533, 0.8714, 0.5053], ["Hf", 0.2631, 0.6916, 0.6485], ["O", 0.6344, 0.1273, 0.4188], ["Ga", 0.8596, 0.4484, 0.9194], ["O", 0.8697, 0.8719, 0.9906], ["O", 0.5211, 0.3533, 0.6262], ["Hf", 0.7007, 0.2759, 0.6161], ["O", 0.4489, 0.6452, 0.6769], ["Ga", 0.946, 0.2648, 0.5715], ["O", 0.9694, 0.4699, 0.4481], ["Ga", 0.4555, 0.0681, 0.7782], ["Hf", 0.0036, 0.7112, 0.9057], ["Hf", 0.7407, 0.3602, 0.8411], ["O", 0.3735, 0.3725, 0.4192], ["O", 0.3651, 0.3739, 0.9937], ["O", 0.2486, 0.8038, 0.4501], ["O", 0.587, 0.7528, 0.8592], ["Hf", 0.2488, 0.9937, 0.7183], ["O", 0.4474, 0.9612, 0.7346], ["O", 0.826, 0.2665, 0.4406], ["Ga", 0.4771, 0.5178, 0.7147], ["O", 0.9905, 0.9315, 0.9147], ["Ga", 0.8939, 0.5096, 0.5566], ["O", 0.115, 0.7276, 0.6184], ["O", 0.3826, 0.7944, 0.6133], ["O", 0.3762, 0.8766, 0.9856], ["O", 0.9789, 0.258, 0.7182], ["Ga", 0.712, 0.6967, 0.5805], ["O", 0.604, 0.4673, 0.9618], ["O", 0.798, 0.3064, 0.6613], ["O", 0.1489, 0.667, 0.7897], ["O", 0.6271, 0.2323, 0.8598], ["O", 0.8893, 0.3241, 0.8795], ["O", 0.0155, 0.1024, 0.7872], ["Ga", 0.2978, 0.8893, 0.5749], ["O", 0.1275, 0.4132, 0.7576], ["O", 0.7914, 0.5731, 0.9531], ["O", 0.3739, 0.4793, 0.7988], ["Hf", 0.3502, 0.1705, 0.9084], ["O", 0.6438, 0.0907, 0.6296], ["O", 0.0122, 0.1886, 0.9547], ["O", 0.3547, 0.2078, 0.8426], ["O", 0.1934, 0.6167, 0.7021], ["Ga", 0.208, 0.503, 0.7962], ["Ga", 0.3, 0.7763, 0.4995], ["O", 0.9305, 0.6972, 0.8464], ["O", 0.007, 0.5209, 0.9036], ["O", 0.0447, 0.423, 0.574], ["Ga", 0.5397, 0.7571, 0.6363], ["Hf", 0.8886, 0.632, 0.7912], ["O", 0.8087, 0.3837, 0.5817], ["Hf", 0.7527, 0.9878, 0.5825], ["O", 0.0054, 0.0688, 0.4448], ["O", 0.0888, 0.2806, 0.825], ["Ga", 0.9629, 0.2894, 0.666], ["O", 0.5715, 0.8518, 0.6816], ["O", 0.6578, 0.7254, 0.5294], ["O", 0.4798, 0.6587, 0.7544], ["Hf", 0.5691, 0.0428, 0.6824], ["Ga", 0.6083, 0.0708, 0.8624], ["O", 0.5244, 0.9415, 0.452], ["Hf", 0.9703, 0.2828, 0.7738], ["O", 0.747, 0.977, 0.8703]]}, "structure_after_r2scan": {"lattice_angstrom": [[10.88, 0.0, 0.0], [0.0, 10.88, 0.0], [0.0, 0.0, 33.521]], "sites_fractional": [["Si", 0.9741, 0.9869, 0.4054], ["Si", 0.2636, 0.2781, 0.4071], ["Si", 0.0284, 0.5186, 0.4039], ["Si", 0.2246, 0.7345, 0.4072], ["Si", 0.5412, 0.0145, 0.4096], ["Si", 0.7412, 0.2244, 0.4033], ["Si", 0.4832, 0.4697, 0.4075], ["Si", 0.7903, 0.7609, 0.4076], ["Si", 0.1305, 0.3758, 0.3629], ["Si", 0.3774, 0.1195, 0.3727], ["Si", 0.124, 0.8792, 0.3671], ["Si", 0.378, 0.6256, 0.37], ["Si", 0.6271, 0.3706, 0.3664], ["Si", 0.8725, 0.1182, 0.3611], ["Si", 0.6342, 0.8668, 0.3684], ["Si", 0.8834, 0.6224, 0.3641], ["Si", 0.0002, 0.2498, 0.3242], ["Si", 0.2533, 0.0023, 0.327], ["Si", 0.0034, 0.7533, 0.3242], ["Si", 0.2548, 0.5061, 0.3246], ["Si", 0.4976, 0.2453, 0.3266], ["Si", 0.7466, 0.9931, 0.3232], ["Si", 0.5009, 0.749, 0.3269], ["Si", 0.7494, 0.4989, 0.3254], ["Si", 0.125, 0.125, 0.284], ["Si", 0.375, 0.375, 0.284], ["Si", 0.125, 0.625, 0.284], ["Si", 0.375, 0.875, 0.284], ["Si", 0.625, 0.125, 0.284], ["Si", 0.875, 0.375, 0.284], ["Si", 0.625, 0.625, 0.284], ["Si", 0.875, 0.875, 0.284], ["Si", 0.0, 0.0, 0.2434], ["Si", 0.25, 0.25, 0.2434], ["Si", 0.0, 0.5, 0.2434], ["Si", 0.25, 0.75, 0.2434], ["Si", 0.5, 0.0, 0.2434], ["Si", 0.75, 0.25, 0.2434], ["Si", 0.5, 0.5, 0.2434], ["Si", 0.75, 0.75, 0.2434], ["Si", 0.125, 0.375, 0.2028], ["Si", 0.375, 0.125, 0.2028], ["Si", 0.125, 0.875, 0.2028], ["Si", 0.375, 0.625, 0.2028], ["Si", 0.625, 0.375, 0.2028], ["Si", 0.875, 0.125, 0.2028], ["Si", 0.625, 0.875, 0.2028], ["Si", 0.875, 0.625, 0.2028], ["Si", 0.0, 0.25, 0.1623], ["Si", 0.25, 0.0, 0.1623], ["Si", 0.0, 0.75, 0.1623], ["Si", 0.25, 0.5, 0.1623], ["Si", 0.5, 0.25, 0.1623], ["Si", 0.75, 0.0, 0.1623], ["Si", 0.5, 0.75, 0.1623], ["Si", 0.75, 0.5, 0.1623], ["Si", 0.125, 0.125, 0.1217], ["Si", 0.375, 0.375, 0.1217], ["Si", 0.125, 0.625, 0.1217], ["Si", 0.375, 0.875, 0.1217], ["Si", 0.625, 0.125, 0.1217], ["Si", 0.875, 0.375, 0.1217], ["Si", 0.625, 0.625, 0.1217], ["Si", 0.875, 0.875, 0.1217], ["Si", 0.0016, 0.0044, 0.0805], ["Si", 0.2402, 0.2546, 0.0792], ["Si", 0.9962, 0.5019, 0.0795], ["Si", 0.2499, 0.7511, 0.0799], ["Si", 0.4991, 0.0028, 0.082], ["Si", 0.7463, 0.2506, 0.0812], ["Si", 0.5034, 0.4988, 0.0793], ["Si", 0.7465, 0.7496, 0.0813], ["Si", 0.1136, 0.3804, 0.0342], ["Si", 0.3723, 0.1259, 0.0423], ["Si", 0.1253, 0.8803, 0.0388], ["Si", 0.3797, 0.6295, 0.0388], ["Si", 0.6246, 0.3662, 0.0373], ["Si", 0.8719, 0.1299, 0.0404], ["Si", 0.6209, 0.8771, 0.0412], ["Si", 0.8604, 0.6188, 0.0397], ["Si", 0.965, 0.2649, 0.994], ["Si", 0.2788, 0.9852, 0.9998], ["Si", 0.9731, 0.7679, 0.0052], ["Si", 0.2739, 0.4871, 0.9991], ["Si", 0.4694, 0.2636, 0.9989], ["Si", 0.767, 0.9816, 0.0032], ["Si", 0.4823, 0.7782, 0.9981], ["Si", 0.7442, 0.4855, 0.9924], ["Ga", 0.1156, 0.7143, 0.7387], ["O", 0.6799, 0.8311, 0.6101], ["O", 0.5522, 0.9889, 0.8186], ["O", 0.3257, 0.3446, 0.9053], ["O", 0.4586, 0.7025, 0.4962], ["Hf", 0.6328, 0.6144, 0.9226], ["O", 0.0991, 0.4164, 0.663], ["O", 0.824, 0.1514, 0.5845], ["O", 0.8109, 0.7724, 0.9057], ["O", 0.6608, 0.9846, 0.5368], ["O", 0.7171, 0.6647, 0.8058], ["Ga", 0.4675, 0.3247, 0.8203], ["Ga", 0.4631, 0.7853, 0.7188], ["O", 0.9845, 0.6294, 0.5211], ["O", 0.9606, 0.6567, 0.7412], ["O", 0.1726, 0.2615, 0.4451], ["O", 0.9883, 0.2402, 0.5195], ["O", 0.8571, 0.3672, 0.974], ["Ga", 0.1904, 0.4469, 0.708], ["O", 0.2756, 0.2731, 0.6224], ["Hf", 0.1896, 0.1254, 0.8266], ["O", 0.2895, 0.0824, 0.7743], ["O", 0.1164, 0.8854, 0.7428], ["O", 0.1415, 0.9293, 0.8255], ["O", 0.4735, 0.5719, 0.8828], ["O", 0.5081, 0.4729, 0.5446], ["O", 0.1822, 0.7167, 0.8854], ["Ga", 0.4733, 0.8809, 0.8563], ["O", 0.8818, 0.875, 0.4198], ["O", 0.5516, 0.5055, 0.449], ["Ga", 0.1768, 0.413, 0.612], ["Hf", 0.997, 0.2422, 0.4623], ["O", 0.1827, 0.4913, 0.8522], ["O", 0.3965, 0.9099, 0.5294], ["Hf", 0.5905, 0.5639, 0.5026], ["O", 0.426, 0.1379, 0.6804], ["O", 0.5993, 0.4462, 0.8182], ["O", 0.7305, 0.0258, 0.9576], ["O", 0.7761, 0.5082, 0.5126], ["O", 0.4782, 0.1976, 0.9547], ["O", 0.2449, 0.0577, 0.9563], ["Ga", 0.0157, 0.9399, 0.7857], ["O", 0.9145, 0.8883, 0.5715], ["O", 0.314, 0.5255, 0.6164], ["O", 0.2137, 0.0045, 0.5948], ["Hf", 0.0242, 0.7482, 0.5678], ["Ga", 0.4787, 0.4896, 0.5969], ["O", 0.8745, 0.639, 0.5897], ["Ga", 0.2072, 0.7748, 0.8348], ["O", 0.6761, 0.1329, 0.7205], ["O", 0.3084, 0.8318, 0.6938], ["O", 0.2001, 0.7816, 0.5426], ["Ga", 0.0322, 0.4118, 0.8596], ["O", 0.6187, 0.4227, 0.7235], ["Ga", 0.6595, 0.2785, 0.7467], ["O", 0.0344, 0.7159, 0.9643], ["O", 0.4732, 0.0155, 0.8907], ["Ga", 0.4029, 0.2912, 0.6592], ["O", 0.7923, 0.2866, 0.7841], ["O", 0.3782, 0.7708, 0.8294], ["Hf", 0.5284, 0.6188, 0.8192], ["O", 0.2541, 0.5474, 0.9544], ["Ga", 0.8271, 0.9363, 0.9252], ["O", 0.358, 0.4068, 0.6996], ["Hf", 0.3022, 0.5199, 0.8993], ["O", 0.1256, 0.625, 0.4184], ["O", 0.8733, 0.8592, 0.7948], ["Ga", 0.0902, 0.0637, 0.9302], ["O", 0.9274, 0.4594, 0.8125], ["O", 0.5186, 0.2303, 0.7767], ["O", 0.033, 0.2084, 0.6208], ["O", 0.7704, 0.6872, 0.4508], ["O", 0.548, 0.7377, 0.9561], ["Ga", 0.182, 0.1256, 0.6281], ["O", 0.7364, 0.5012, 0.8827], ["Hf", 0.7765, 0.8157, 0.8465], ["Ga", 0.8823, 0.5855, 0.4767], ["O", 0.1858, 0.1115, 0.8864], ["O", 0.1738, 0.0863, 0.6809], ["O", 0.5946, 0.6097, 0.6104], ["Hf", 0.5589, 0.8713, 0.5052], ["Hf", 0.2724, 0.6893, 0.649], ["O", 0.6363, 0.1275, 0.4196], ["Ga", 0.8644, 0.4456, 0.9215], ["O", 0.8706, 0.8739, 0.9889], ["O", 0.5322, 0.3497, 0.6267], ["Hf", 0.7125, 0.2709, 0.6163], ["O", 0.4589, 0.6444, 0.6785], ["Ga", 0.9561, 0.2601, 0.5715], ["O", 0.9721, 0.4694, 0.4475], ["Ga", 0.4625, 0.0709, 0.7798], ["Hf", 0.01, 0.7121, 0.9074], ["Hf", 0.7517, 0.364, 0.8419], ["O", 0.3734, 0.3736, 0.4201], ["O", 0.3672, 0.3718, 0.992], ["O", 0.2539, 0.8028, 0.4494], ["O", 0.5977, 0.7639, 0.8603], ["Hf", 0.2599, 0.9932, 0.7195], ["O", 0.4578, 0.9608, 0.7367], ["O", 0.828, 0.2673, 0.44], ["Ga", 0.4887, 0.5194, 0.7167], ["O", 0.995, 0.9331, 0.9146], ["Ga", 0.9, 0.504, 0.5554], ["O", 0.1248, 0.7207, 0.6185], ["O", 0.3905, 0.7928, 0.6144], ["O", 0.3761, 0.8791, 0.9854], ["O", 0.9901, 0.2643, 0.719], ["Ga", 0.7184, 0.6914, 0.5806], ["O", 0.6107, 0.4876, 0.9634], ["O", 0.8108, 0.3061, 0.6609], ["O", 0.1665, 0.6676, 0.7917], ["O", 0.6227, 0.241, 0.8577], ["O", 0.8949, 0.3218, 0.8805], ["O", 0.0285, 0.1076, 0.7867], ["Ga", 0.3043, 0.8855, 0.5749], ["O", 0.1406, 0.4158, 0.7596], ["O", 0.8034, 0.5772, 0.9533], ["O", 0.3853, 0.4771, 0.8051], ["Hf", 0.3586, 0.1668, 0.9112], ["O", 0.6531, 0.0874, 0.631], ["O", 0.0147, 0.1921, 0.9547], ["O", 0.3642, 0.2012, 0.8419], ["O", 0.2025, 0.6186, 0.7035], ["Ga", 0.2206, 0.5023, 0.7992], ["Ga", 0.306, 0.7779, 0.4987], ["O", 0.9408, 0.709, 0.8467], ["O", 0.0068, 0.5225, 0.9037], ["O", 0.0526, 0.4212, 0.5757], ["Ga", 0.5485, 0.7536, 0.6378], ["Hf", 0.8948, 0.6361, 0.794], ["O", 0.8158, 0.3763, 0.5802], ["Hf", 0.7602, 0.9816, 0.5836], ["O", 0.0059, 0.0681, 0.4448], ["O", 0.0964, 0.2841, 0.8265], ["Ga", 0.9755, 0.2916, 0.6664], ["O", 0.5789, 0.8513, 0.6827], ["O", 0.6628, 0.7246, 0.5303], ["O", 0.4858, 0.656, 0.7564], ["Hf", 0.5789, 0.0416, 0.6839], ["Ga", 0.6163, 0.078, 0.8641], ["O", 0.5271, 0.9431, 0.4528], ["Hf", 0.9812, 0.2864, 0.7747], ["O", 0.7558, 0.9866, 0.872]]}, "definitions": "The barrier for holes is the channel's valence edge less the insulator's, and that for electrons is the insulator's conduction edge less the channel's. By our own rule, the glass's valence edge passes over one filled level for every 20 anions, which in oxides usually puts it 0.2 to 0.7 eV under the highest, and with nitrogen can put it further. Its conduction edge passes over up to as many empty levels that are spread over fewer than ten atoms.", "notes_on_the_results": {"why_null": "Most of this design's stacks have no gap, so charge can cross their interfaces and pin the line-up. The mean barriers are left null, as are those of each stack with no gap."}, "run_times": ["r²SCAN and HSE06 on the channel's crystal in our DFT code (8 atoms): 26 s on 16 vCPUs (Intel Xeon).", "melt, quench and vibrations of the glass with PET-MAD, 6 runs (108 atoms): 5,828 to 6,264 s each on 4 vCPUs (AMD EPYC).", "r²SCAN relaxation of the glass in our DFT code, 6 runs (108 atoms): 236 to 1,474 s each on 16 vCPUs (AMD EPYC, Intel Xeon).", "levels of the glass in our DFT code, once with HSE06 and twice with dielectric-dependent PBE0, 6 runs (108 atoms): 441 to 980 s each on 16 vCPUs (AMD EPYC, Intel Xeon).", "melt and quench of the insulator on the channel with PET-MAD, 10 runs (231 atoms): 1,062 to 1,667 s each on 16 vCPUs (AMD EPYC).", "r²SCAN relaxation of the stack in our DFT code, 10 runs (231 atoms): 153 to 307 s each on 16 vCPUs (AMD EPYC, Intel Xeon)."]}